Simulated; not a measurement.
{"formula": "In3VO6", "space_group": "R-3", "property": "refractive index and optical absorption", "method": {"name": "r²SCAN+U by independent particles, moved to HSE06's gap, without excitons, local fields, phonons or spin–orbit coupling", "program": "dft", "known_error": "We have no test on magnets, and in our tests on 54 other crystals with direct gaps over 1.2 eV, it missed the refractive index measured below the gap by 3% on average."}, "notes": ["Those differ slightly, which adds to the error of any difference between the runs, and can by itself fail a check.", "Spin–orbit coupling, which is left out, may change the gap and this spectrum.", "HSE06 can hold up moments and open a false gap in a compound that is really a metal, as many with one d electron or a mixed valence are.", "The onsets share the error of HSE06's gap. In our tests on seven magnetic oxides of Ti or V, HSE06's gap was 0.9 to 2.2 eV wider than the measured one.", "The remaining notes are on the crystal's structure and ground state.", "In our tests on oxides, the gap in r²SCAN with a U missed measured ones by 0.5 eV on average, and was about as often too wide as too narrow.", "r²SCAN+U can choose the wrong magnetic order, or give one to a crystal that really has none."], "caution": "Some of these results are doubtful; see the notes after them.", "values": {"refractive_index_at_long_wavelengths": 2.04, "electronic_permittivity": 4.16, "refractive_index_at_589_nm": 2.12, "refractive_index_at_589_nm_by_polarisation": {"across c": 2.14, "along c": 2.07}, "birefringence_at_long_wavelengths": 0.044, "birefringence_at_589_nm": 0.073, "abbe_number": null, "onset_of_direct_absorption_at_1_per_μm_eV": 2.55, "onset_above_band_gap_eV": 1.0, "onset_of_direct_absorption_at_10_per_μm_eV": 4.39, "direct_absorption_at_589_nm_per_μm": 0.17, "efficiency_of_an_ideal_solar_cell_0.5_μm_thick_by_direct_absorption_percent": 8.1}, "structure": {"cell": {"a": 9.013, "c": 10.575}, "sites": [["In", "18f", 0.0421, 0.2676, 0.2061], ["V", "3a", 0, 0, 0], ["V", "3b", 0, 0, 0.5], ["O", "18f", 0.0246, 0.2061, 0.4023], ["O", "18f", 0.0261, 0.186, 0.8807]], "relaxed_in": "r²SCAN+U (U = 1 eV on V)", "starting_structure": "a calculated one from the Alexandria database"}, "ground_state": {"method": "r²SCAN+U", "program": "dft", "energy_above_hull_meV_per_atom": 31, "magnetic_order": "ferromagnetic", "kind_of_order_is_decided_in_this_method": false}, "notes_on_the_results": {"notes": ["Every transition is moved up by 1.13 eV, which makes the least direct gap 1.88 eV, as in HSE06. The band gap in HSE06 is 1.55 eV, and without phonons nothing is absorbed between the two.", "The transition across r²SCAN+U's least direct gap, at Γ, is forbidden or nearly so: its Kane energy 2|p|²/m is under 0.01 eV. The first transition at that point whose mean Kane energy is 1 eV or more lies 2.17 eV higher.", "Direct absorption that is under 1 per μm, but can still matter in a thick piece, begins at the least direct gap of 1.88 eV.", "Some polarisation reaches 1 per μm at 2.49 eV, and at 2.71 eV all of them do, a spread of 0.23 eV. By axis, it is first reached at 2.49 eV across c and 2.71 eV along c.", "Up to 9 eV, the mean ε₂, smoothed, has peaks of 0.58 at 2.9 eV and 4.2 at 7.3 eV.", "Light of 589 nm lies above the direct gap, so the index there is the real part of a complex one, which we haven't tested and which can change fast with the wavelength. The mean index rises by 0.0747 from 656 to 486 nm, for an Abbe number of 15.0, which doesn't count, since the crystal absorbs at or near those wavelengths.", "Sunlight (AM1.5G) offers 27.3 mA/cm² above the band gap of 1.55 eV, of which a film 500 nm thick on a mirror, with no reflection at its front, absorbs 7.2 by direct transitions. With only the radiative loss of a perfect absorber with that gap, a film's efficiency would be 8.1%. With so indirect a gap a real film also absorbs with a phonon's help, as silicon does, and could be far more efficient. That is as uncertain as the absorption near the edge.", "The shift exceeds the gap that it corrects, so the strength of the absorption near the edge is uncertain. Where that absorption is strong, the index is uncertain too, even at long wavelengths. In a magnet one shift for all transitions is crude, and those within an ion's own shell, which colour many such crystals, are missing.", "The remaining notes are on the crystal's structure and ground state.", "The magnetic order is undecided, since the lowest states are too close to rank with confidence.", "The gap depends on the order: in r²SCAN+U and on the same k-points, another state, with a net moment of 1.0 μB per formula unit, has a gap that is 0.13 eV wider."]}, "run_times": {"this_property": ["HSE06 single point, 2 runs (20 atoms, 32 k-points, spin-polarised): 81 to 85 s each on 16 vCPUs.", "PBEsol+U single point (20 atoms, 3×3×3 k-mesh, spin-polarised): 28 s on 4 vCPUs (Intel Xeon Platinum 8259CL).", "PBEsol+U search for the lowest filling of the orbitals (20 atoms, 3×3×3 k-mesh, spin-polarised, light settings): 4.1 min on 4 vCPUs (AMD EPYC 9R45).", "PBEsol+U single point, 5 runs (20 atoms, 3×3×3 k-mesh, spin-polarised): 6 to 29 s each on 4 vCPUs, summing to 93 s.", "r²SCAN+U single point with independent-particle optics, 2 runs (20 atoms, 160 k-points, spin-polarised): 30 s (1 k-point for the optics, 36 empty bands) and 10 min (66 empty bands) on 16 vCPUs (AMD EPYC).", "Together these used 4.0 vCPU-hours."]}}